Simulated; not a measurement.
{"material": "AgZn", "family": "compounds of solder joints and wire bonds", "design": {"compound": "AgZn", "pad": "Ag", "solder": "Zn"}, "formula": "AgZn", "started_from": "a measured structure of the plain compound (Wyckoff, Crystal Structures, volume 1, 1963; Crystallography Open Database 9008800)", "space_group_of_that_start": "Pm-3m", "method": "r²SCAN, at 0 K, with the cell and atoms relaxed and without spin–orbit coupling", "check_against_measurements": {"summary": "For plain compounds the change of volume passed its check against diffraction, where differences between two missed by 1.6 percentage points (root mean square, 106 crystals), or 2.1 for those of Fe and Co (19). Differences in the heat missed calorimetry's by 11 kJ for each mole of atoms on 44 crystals, and by 9 on 8 of Fe and Co. Young's modulus was compared with measurements on 15, one of them calculated in another structure, while Fe₃Al, tried later, gave no value. The energy above rivals is unchecked.", "properties": {"change of volume": {"bar": "met", "least_change_taken_as_resolved": "2.2 percentage points"}, "heat of reaction": {"bar": "missed, with an error in a change of 11 kJ for each mole of atoms, against a bar of 8 and 27 for predicting no change", "least_change_taken_as_resolved": "11.1 kJ/mol of atoms"}, "Young's modulus": {"bar": "missed, with an error in a ratio of a factor of 1.33, against a bar of 1.22 and 1.58 for predicting no change", "least_change_taken_as_resolved": "34%"}}}, "warnings": "The compound is in the lowest of the ordered structures that were tried, which isn't always the one that is known, and it may form only when hot or under pressure. Most measured compounds of Cu, Ni, Fe and Co give out more heat than is calculated, so a positive heat needn't mean that one doesn't form. The rivals are the elements and a list of binary compounds, calculated in the same way, with no solid solutions or ternary compounds. Phonons aren't tested.", "volume_change_on_forming_from_the_solid_elements_percent": -2.3, "heat_of_formation_kJ_per_mole_of_atoms": -2.99, "energy_above_its_rivals_kJ_per_mole_of_atoms": -0.2, "rivals_lowest_mixture_by_shares_of_the_atoms": {"Ag": 0.188, "Ag5Zn8": 0.812}, "largest_move_of_an_atom_on_relaxing_angstrom": 0.0, "largest_strain_of_the_cells_shape_percent": 0.0, "passes_the_test_of_stability": true, "test_of_stability": "On relaxing, no atom moves by over 0.6 Å and the cell's shape strains by at most 12%. The crystal also lies at most 5 kJ for each mole of atoms above its rivals, or, if the compound without additives already lies above its own rivals, at most 5 kJ more than that.", "volume_cubic_angstrom_per_atom": 15.494, "density_g_per_cm3": 9.284, "structure_before_relaxing": {"cell_angstrom": [[3.156, 0.0, 0.0], [0.0, 3.156, 0.0], [0.0, 0.0, 3.156]], "symbols": ["Ag", "Zn"], "fractional_positions": [[0.0, 0.0, 0.0], [0.5, 0.5, 0.5]]}, "structure_after_relaxing": {"cell_angstrom": [[3.141, 0.0, 0.0], [0.0, 3.141, 0.0], [0.0, 0.0, 3.141]], "symbols": ["Ag", "Zn"], "fractional_positions": [[0.0, 0.0, 0.0], [0.5, 0.5, 0.5]]}, "hill_moduli_GPa": {"young": 63.0, "bulk": 107.6, "shear": 22.5}, "elastic_constants_in_the_relaxed_structures_axes_GPa": [[111.6, 105.7, 105.7, 0.0, 0.0, 0.0], [105.7, 111.6, 105.7, 0.0, 0.0, 0.0], [105.7, 105.7, 111.6, 0.0, 0.0, 0.0], [0.0, 0.0, 0.0, 61.4, 0.0, 0.0], [0.0, 0.0, 0.0, 0.0, 61.4, 0.0], [0.0, 0.0, 0.0, 0.0, 0.0, 61.4]], "elasticity": "Voigt order xx, yy, zz, yz, xz, xy, with engineering shears, from stresses under strains of about 1% with the atoms relaxed. The moduli are Hill's means for random grains.", "run_times": ["r²SCAN relaxation of the cell, 2 runs (2 atoms): 6 to 13 s each on 4 vCPUs (AMD EPYC).", "r²SCAN relaxation in a strained cell, 3 runs (2 atoms): 15 to 26 s each on 4 vCPUs (AMD EPYC).", "r²SCAN bands in the DFT code (2 atoms): 9 s on 16 vCPUs (AMD EPYC)."]}